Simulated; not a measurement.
{"formula": "Cr3Fe", "space_group": "P2/m", "property": "orbital make-up of the electronic states", "method": {"name": "r²SCAN, with Löwdin's projections of the states", "program": "our DFT code", "known_error": "In our tests on 61 crystals, our DFT code and VASP agreed within 0.05 eV on a centre and 1 point on a share nine times in ten, but another choice of orbitals often changes a share by 10 to 60% of itself, and typically moves a centre by 0.1 eV, or by 0.3 for an early metal's d and 0.7 for a metal's p."}, "notes": ["Our DFT code projects the states on free atoms' orbitals, made orthogonal by Löwdin's method, and our own script averages over energy, so counts and shares are approximate.", "A shell's centre is the mean energy of the middle 80% of its filled states, over all its element's atoms, and its marks are the means around their 10% and 90% points. Its count includes its share of the bonds, so a formally empty shell has one too.", "Energies are from the Fermi level, and states are counted down to −12 eV, or −17 for Cr 3d. A shell may have gaps between its marks, so its centre is a mean and needn't be a level. Weight in a distant band can pull a mark far out, and the centre too.", "Densities of states are of both spins, and are converged to about 5%, except beside narrow peaks and in dips. Those at the Fermi level are averaged over about 0.1 eV, so beside a steep edge they take in its tail.", "The rest of the states lies in shells that aren't named, such as most elements' outer s, or in no orbital, as between the atoms. Most metals' empty p shells aren't projected on, so their neighbours' counts and shares take in part of that weight.", "The remaining notes are on the crystal's structure and ground state.", "r²SCAN puts the magnetic metals Cr, Fe and Co too low in energy beside many of their compounds, so one that has been made can seem unstable, most of all where that element is among its competing phases.", "r²SCAN can give a metal moments that are too large, or that the real one lacks, and can choose the wrong order."], "caution": "The crystal's structure or ground state is in some doubt; see the notes after the results.", "structure": {"cell": {"a": 2.507, "b": 4.119, "c": 4.843, "beta": 99.99}, "sites": [["Cr", "1a", 0, 0, 0], ["Cr", "2n", 0.2383, 0.5, 0.7463], ["Fe", "1g", 0.5, 0, 0.5]], "relaxed_in": "r²SCAN", "starting_structure": "a calculated one from the Alexandria database"}, "values": {"filled_shells": {"Cr 3d": {"electrons_per_atom": 5.1, "centre_eV": -2.74, "lower_mark_eV": -4.3, "upper_mark_eV": -1.4}, "Fe 3d": {"electrons_per_atom": 6.8, "centre_eV": -2.64, "lower_mark_eV": -4.2, "upper_mark_eV": -1.0}}, "states_at_the_fermi_level_per_eV_per_atom": 0.11, "mean_states_per_eV_per_atom_in_ranges_from_the_fermi_level": {"−1.5 to 0 eV": 0.53, "−0.3 to 0 eV": 0.055, "0 to 0.3 eV": 0.57, "0 to 1.5 eV": 1.45}, "shares_at_the_fermi_level_percent": {"Fe 3d": 55, "Cr 3d": 32, "the rest": 14}, "states_at_the_fermi_level_per_eV_per_atom_of_its_element": {"Cr 3d": 0.047, "Fe 3d": 0.24}}, "ground_state": {"method": "r²SCAN", "program": "our DFT code", "energy_above_hull_meV_per_atom": 199, "magnetic_order": "antiferromagnetic"}, "notes_on_the_results": {"notes": ["Within 1.5 eV of the Fermi level the density of states, per eV and atom and averaged over about 0.1 eV, is highest (2.44) at the upper end of that range. Within 1.5 eV of the Fermi level it is lowest (0.052) at −0.15 eV.", "The remaining notes are on the crystal's structure and ground state.", "Another structure of this formula, one from Alexandria in space group Cmmm, lies 23 meV per atom below the crystal."]}, "run_times": {"this_property": ["Our DFT code, r²SCAN single point with density of states (8 atoms, 576 k-points, 3,136-point k-mesh for the density of states, spin-polarised): 61 s on 16 vCPUs (Intel Xeon)."]}}